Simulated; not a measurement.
{"formula": "Bi4FeS7", "space_group": "C2/m", "property": "refractive index and optical absorption", "method": {"name": "r²SCAN by independent particles, moved to HSE06's gap, without excitons, local fields, phonons or spin–orbit coupling", "program": "dft", "known_error": "In our test on PbTe, whose gap spin–orbit coupling nearly closes, this method falsely made it a solar cell of 28% efficiency."}, "notes": ["Spin–orbit coupling, which is left out, may change the gap and this spectrum.", "HSE06 can open a false gap in a magnetic chalcogenide, pnictide or intermetallic compound of V, Cr, Fe, Co or Ni that is really a metal, or make a real gap far too wide: in one of our tests three times the measured one.", "The onsets share the error of HSE06's gap. In our tests on 44 magnetic insulators of 3d metals, HSE06 missed the measured gap, mostly an edge of absorption, by 0.7 eV on average, and was usually too wide.", "The remaining notes are on the crystal's structure and ground state.", "r²SCAN's large moments can open a gap in a chalcogenide or pnictide of Fe, Co or Ni that is really a metal, as FeSe is, though a real gap may also be over twice as wide.", "r²SCAN can choose the wrong magnetic order, or give one to a crystal that really has none."], "caution": "Some of these results are doubtful; see the notes after them.", "values": {"refractive_index_at_long_wavelengths": 3.25, "electronic_permittivity": 10.5, "refractive_index_at_589_nm": 3.8, "refractive_index_at_589_nm_by_polarisation": {"at 26° from c": 3.39, "at 12° from a": 3.78, "along b": 4.19}, "birefringence_at_long_wavelengths": 0.394, "birefringence_at_589_nm": 0.8, "abbe_number": null, "onset_of_direct_absorption_at_1_per_μm_eV": 2.05, "onset_above_band_gap_eV": 0.28, "onset_of_direct_absorption_at_10_per_μm_eV": 2.71, "direct_absorption_at_589_nm_per_μm": 1.6, "efficiency_of_an_ideal_solar_cell_0.5_μm_thick_by_direct_absorption_percent": 18.9}, "structure": {"cell": {"a": 12.749, "b": 3.984, "c": 11.937, "beta": 104.32}, "sites": [["Bi", "4i", 0.1203, 0, 0.4234], ["Bi", "4i", 0.3175, 0, 0.1562], ["Fe", "2a", 0, 0, 0], ["S", "2d", 0, 0.5, 0.5], ["S", "4i", 0.0306, 0, 0.8102], ["S", "4i", 0.2535, 0, 0.6396], ["S", "4i", 0.3535, 0, 0.9505]], "relaxed_in": "r²SCAN", "starting_structure": "a measured one from the Crystallography Open Database"}, "ground_state": {"method": "r²SCAN", "program": "dft", "energy_above_hull_meV_per_atom": 31, "magnetic_order": "antiferromagnetic"}, "notes_on_the_results": {"notes": ["Spin–orbit coupling takes much of r²SCAN's gap, so this spectrum, which lacks it, may be far from the real one.", "Every transition is moved up by 0.85 eV, which makes the least direct gap 1.80 eV, as in HSE06. The band gap in HSE06 is 1.77 eV, and without phonons nothing is absorbed between the two.", "The transition across r²SCAN's least direct gap is forbidden or nearly so: its Kane energy 2|p|²/m is under 0.01 eV. The first transition at that point whose mean Kane energy is 1 eV or more lies 0.60 eV higher.", "Some polarisation reaches 1 per μm at 1.98 eV, and at 2.54 eV all of them do, a spread of 0.56 eV.", "Up to 9 eV, the mean ε₂, smoothed, has a peak of 23 at 4.0 eV.", "Light of 589 nm lies above the direct gap, so the index there is the real part of a complex one, which we haven't tested and which can change fast with the wavelength. The mean index rises by 0.5354 from 656 to 486 nm, for an Abbe number of 5.2, which doesn't count, since the crystal absorbs at or near those wavelengths.", "Sunlight (AM1.5G) offers 20.5 mA/cm² above the band gap of 1.77 eV, of which a film 500 nm thick on a mirror, with no reflection at its front, absorbs 14.0. With only the radiative loss of a perfect absorber with that gap, a film's efficiency would be 18.9%.", "In a magnet one shift for all transitions is crude, and those within an ion's own shell, which colour many such crystals, are missing. With Bi, spin–orbit coupling could lower the edge by as much as 1.2 eV. If p, d or f levels of Bi form a band edge, spin–orbit coupling mixes them, which can brighten a weak or forbidden transition, though not one that parity forbids, and can shrink the spread between polarisations."]}, "run_times": {"this_property": ["HSE06 single point with band energies (24 atoms, 20 k-points, bands at 2 k-points, spin-polarised): 10 min on 32 vCPUs (AMD EPYC).", "r²SCAN single point with independent-particle optics, 2 runs (24 atoms, 80 k-points, spin-polarised): 49 s (1 k-point for the optics, 46 empty bands) and 23 min (118 empty bands) on 16 vCPUs (AMD EPYC).", "Together these used 12 vCPU-hours."]}}